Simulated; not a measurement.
{"formula": "LiNb3O8", "space_group": "P2_1/c", "property": "the electronic and static permittivities, Born charges and optical vibrations at Γ", "method": {"name": "the dielectric response, starting from the crystal as relaxed in r²SCAN", "program": "our DFT code", "run_in": "r²SCAN", "as_run": ["Our DFT code calculated the response to a field and the vibrations at Γ by perturbation theory in r²SCAN, for the relaxed crystal. The k-mesh may be coarse for the vibrations. It wasn't refined further, since a small error in their forces would change the static permittivity by under 4%."], "by_quantity": ["birefringence: r²SCAN, of the electrons alone, at long wavelengths; in size", "refractive index: r²SCAN, of the electrons alone, at long wavelengths"], "in_general": "Perturbation theory gives the electronic permittivity and, except in most magnets, the Born charges. Where it can't take the ground state's functional, another stands in. Harmonic vibrations give the ions' part. Against measurements, r²SCAN's electronic permittivity was typically 5% off (HSE06's 2%), at worst 31% high or 66% low, and the top frequency 3%. Across 120 crystals, r²SCAN's static permittivity was typically 4% off below 20, and 21% above. Our DFT code gives the electrons' response and force constants. A repeat uses VASP. Our own scripts take slopes where runs give only forces or Berry phases, impose symmetry and sum rules, find the modes, and apply Gonze and Lee's formulas."}, "notes": ["Our DFT code calculated the response to a field and the vibrations at Γ by perturbation theory in r²SCAN, for the relaxed crystal. The k-mesh may be coarse for the vibrations. It wasn't refined further, since a small error in their forces would change the static permittivity by under 4%."], "values": {"electronic_permittivity": 5.16, "static_permittivity": 34.3, "refractive_index": 2.271, "birefringence": 0.105, "lowest_optical_vibration_at_Γ_in_cm⁻¹": 61, "highest_vibration_at_Γ_without_the_longitudinal_shift_in_cm⁻¹": 902, "highest_vibration_at_Γ_with_the_longitudinal_shift_in_cm⁻¹": 910}, "structure": {"cell": {"a": 7.492, "b": 5.025, "c": 15.329, "beta": 107.31}, "sites": [["Li", "4e", 0.2393, 0.2425, 0.0793], ["Nb", "4e", 0.0189, 0.7416, 0.1649], ["Nb", "4e", 0.2516, 0.7452, 0.4258], ["Nb", "4e", 0.4912, 0.2333, 0.3314], ["O", "4e", 0.0003, 0.0625, 0.0986], ["O", "4e", 0.0851, 0.584, 0.7837], ["O", "4e", 0.1479, 0.0667, 0.451], ["O", "4e", 0.2364, 0.5973, 0.155], ["O", "4e", 0.279, 0.0813, 0.8451], ["O", "4e", 0.3527, 0.6031, 0.5395], ["O", "4e", 0.4143, 0.0678, 0.2177], ["O", "4e", 0.4613, 0.578, 0.8994]], "relaxed_in": "r²SCAN", "starting_structure": "a measured one from the Crystallography Open Database"}, "notes_on_the_results": {"notes": ["Electronic permittivity ε∞, with the ions held: 5.38 along b, and from 4.90 to 5.19 in the plane of a and c, with a mean of 5.16. Well below the gap and above the vibrations, the mean gives a refractive index of 2.271, and the birefringence is 0.105.", "Born charges in e, as means over directions, with their range over an element's sites: Li +1.34, Nb +6.25 to +7.40, O −2.79 to −2.46.", "Static permittivity, with the ions free and the cell held: 37.5 along b, and from 24.1 to 41.3 in the plane of a and c, with a mean of 34.3. Of the 29.1 that the ions add to the mean, 3.22 comes from the vibration at 80 cm⁻¹ (kinetic energy 87% Nb and 12% O), 3.19 from that at 221 cm⁻¹ (50% O, 35% Nb and 15% Li) and 2.38 from that at 235 cm⁻¹ (59% O and 37% Nb). The polar vibrations' mean frequency, weighted by what each adds and taken over inverse squares, is 169 cm⁻¹.", "Optical vibrations at Γ, without the longitudinal shift, run from 61 to 902 cm⁻¹, and number 141. The lowest one's kinetic energy is 79% Nb and 20% O, and the highest one's 95% O. With the field that a long polar wave brings, the highest frequency in any direction is 910 cm⁻¹."]}, "run_times": {"this_calculation": ["Our DFT code, r²SCAN DFPT Γ-point phonons, permittivity and Born charges with their ground state (48 atoms, 18 k-points, 18-point k-mesh for the density and further k-points of its own for the field's response): 4.4 min on 16 vCPUs (AMD EPYC)."]}}